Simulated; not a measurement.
{"formula": "CeCo2Ga8", "space_group": "Pbam", "property": "magnetic ground state among collinear orders", "method": {"name": "r²SCAN", "program": "dft", "known_error": "On compounds of Ce, Yb and the actinides in our tests, it told rightly whether a magnet has a net moment or is an antiferromagnet in 29 of 41, and gave moments to 30 of 43 that have no magnetic order. Its competing phases and elements may have used any of our builds. Put on one zero, their energies agreed within 0.13 meV per atom in nine of ten, but about one magnetic run in fifty ended in another state."}, "notes": ["The moments are spins alone, and a site's is that within a sphere whose radius is about 0.4 of its atom's shortest bond.", "A label such as Co1 counts that element's sites, in the structure's order.", "r²SCAN leaves the 4f electron of trivalent Ce at the Fermi level, which can make an insulator a metal. A partly filled 4f shell has several states in r²SCAN, and a calculation can end in one that is up to 0.1 eV per atom above the lowest.", "Plain r²SCAN's moments in the antiferromagnetic metals that we tested were about right where the measured ones are large, but 1 to 2 μB too high where those are about 2 μB or less. Plain r²SCAN also gives moments, small or large, to many metals that have no magnetic order.", "The moment on Ce is the spin alone, without the orbital moment, which opposes the spin and is usually larger."], "caution": "Some of these results are doubtful; see the notes after them.", "structure": {"cell": {"a": 12.265, "b": 14.243, "c": 4.02}, "sites": [["Ce", "4g", 0.1557, 0.183, 0], ["Co", "4g", 0.0346, 0.5954, 0], ["Co", "4g", 0.1535, 0.9033, 0], ["Ga", "2a", 0, 0, 0], ["Ga", "2d", 0, 0.5, 0.5], ["Ga", "4g", 0.0986, 0.7465, 0], ["Ga", "4g", 0.1594, 0.4563, 0], ["Ga", "4h", 0.0233, 0.8682, 0.5], ["Ga", "4h", 0.0486, 0.32, 0.5], ["Ga", "4h", 0.1631, 0.6207, 0.5], ["Ga", "4h", 0.1708, 0.0091, 0.5], ["Ga", "4h", 0.238, 0.8252, 0.5]], "relaxed_in": "r²SCAN", "starting_structure": "a calculated one from the Materials Project"}, "values": {"magnetic_order": "antiferromagnetic", "kind_of_order_is_decided_in_this_method": false, "net_moment_μB_per_formula_unit": 0.0, "site_moments_μB": {"Ce": [0.91, -0.91], "Co1": [0.11, -0.11, 0.0], "Co2": [0.09, -0.09, 0.04, -0.04]}, "list_of_orders": [{"order": "the ground state's order (spins opposed in none of the Ce–Ce pairs at 4.02 Å, half at 6.42 Å and none at 6.46 Å)", "energy_meV_per_magnetic_atom": -2.7}, {"order": "spins opposed in none of the Ce–Ce pairs at 4.02 Å, all at 6.42 Å and none at 6.46 Å", "energy_meV_per_magnetic_atom": -0.2}, {"order": "spins opposed in all of the Ce–Ce pairs at 4.02 Å, all at 6.42 Å and all at 6.46 Å", "energy_meV_per_magnetic_atom": 0.0}, {"order": "parallel spins", "energy_meV_per_magnetic_atom": 0}]}, "ground_state": {"method": "r²SCAN", "program": "dft", "energy_above_hull_meV_per_atom": 0}, "notes_on_the_results": {"notes": ["By their coarse meshes of k-points, the list's energies can be several meV off.", "The magnetic order is undecided, since the lowest states are too close to rank with confidence. One of them has a net moment of 1.0 μB per formula unit, and the values are for another. Spins are parallel out to 4.02 Å, and opposed in half of the Ce–Ce pairs at 6.42 Å and in none at 6.46 Å. The spins form alternating (110) layers, 3.1 Å apart.", "This is the lowest state found from 14 collinear starts. The list's distances and energies, per Ce, are from rougher runs with fewer k-points, on the structure relaxed from parallel spins. With the full k-points, and relaxed only where that promised a gain, this state lies 1.7 meV per Ce below parallel spins. Relaxing this order promised next to no gain, so its structure is the one to which the parallel start relaxed. The list leaves out further states, from +0.2 up."]}}